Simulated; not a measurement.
{"formula": "PbZn2(BO3)2", "space_group": "Pccn", "property": "band gap", "method": {"name": "HSE06, without phonons or spin–orbit coupling, but for the values that name the coupling", "program": "dft", "known_error": "In our tests on 56 compounds of Tl, Pb or Bi, HSE06 without spin–orbit coupling missed the measured gap by 0.5 eV on average, and was usually too wide."}, "notes": ["HSE06's band edges were sought on its k-mesh, at points where the ground state's bands lie at or near their edges, and where its own levels pointed to a narrower gap. So a place that symmetry doesn't fix is usually taken from those bands, and is only rough.", "The change that spin–orbit coupling makes to the gap is from HSE06 made self-consistent with it.", "HSE06's band edges weren't searched for again with the coupling, so its gap with that may really be narrower.", "In our tests on 16 gaps under 4 eV, HSE06 with the coupling was 0.2 eV narrower than measured on average, and it can be 1 eV narrower in an ionic crystal.", "Coordinates of k are in the reciprocal axes of the conventional cell."], "caution": "The crystal's structure or ground state is in some doubt; see the notes after the results.", "structure": {"cell": {"a": 4.967, "b": 11.18, "c": 10.616}, "sites": [["Pb", "4c", 0.25, 0.25, 0.0646], ["Zn", "8e", 0.1817, 0.0002, 0.3496], ["B", "8e", 0.1952, 0.603, 0.5841], ["O", "8e", 0.0781, 0.1262, 0.9125], ["O", "8e", 0.1557, 0.6236, 0.9776], ["O", "8e", 0.1813, 0.5541, 0.1882]], "relaxed_in": "r²SCAN", "starting_structure": "a measured one from the Crystallography Open Database"}, "values": {"band_gap_eV": 5.07, "gap_type": "indirect", "valence_top_at": "near k = (0.2, 0, 0)", "conduction_bottom_at": "Γ", "least_direct_gap_eV": 5.11, "least_direct_gap_at": "Γ", "band_gap_with_spin_orbit_eV": 4.88, "least_direct_gap_with_spin_orbit_eV": 4.92}, "ground_state": {"method": "r²SCAN", "program": "dft", "energy_above_hull_meV_per_atom": 4, "band_gap_eV": 3.9, "band_gap_with_spin_orbit_eV": 3.72, "magnetic_order": "none"}, "notes_on_the_results": {"notes": ["At their nearest, the two edges' k-points lie 0.25 Å⁻¹ apart.", "The remaining notes are on the crystal's structure and ground state.", "The ground state's band edges weren't searched for again with spin–orbit coupling, so its gap with that may be too wide."]}, "run_times": {"this_property": ["HSE06 single point with band energies, 2 runs (44 atoms, 8 k-points): 24 s (bands at 1 k-point) and 37 s (bands at 5 k-points) on 16 vCPUs (AMD EPYC).", "HSE06+SOC single point with band energies (44 atoms, 8 k-points, bands at 1 k-point): 2.1 min on 32 vCPUs (AMD EPYC).", "Together these used 82 vCPU-minutes."]}}